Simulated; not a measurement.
{"formula": "Na3Li(SO4)2·6H2O", "space_group": "R3c", "property": "the elastic constants, and the bulk, shear and Young's moduli, in a hybrid", "method": {"name": "small strains in a hybrid, starting from the crystal as relaxed in r²SCAN0", "program": "dft", "run_in": "r²SCAN0", "as_run": ["The DFT code strained the relaxed crystal in r²SCAN0. Its stresses are corrected for a coarse k-mesh by runs of r²SCAN."], "in_general": "The crystal is strained slightly along each independent direction, in the hybrid that relaxed it and its own magnetic order. Each cell's atoms are relaxed on a coarse k-mesh, and r²SCAN's change of stress on a fine one corrects for that, except in a magnetic or correlated insulator, or where a strain nearly closes r²SCAN's gap. The moduli are Hill's means at 0 K. The DFT code relaxes the crystal and each strained cell's atoms, and gives the stresses. Our own scripts combine them and fit the constants."}, "notes": ["The DFT code strained the relaxed crystal in r²SCAN0. Its stresses are corrected for a coarse k-mesh by runs of r²SCAN."], "structure": {"cell": {"a": 8.34, "c": 29.896}, "sites": [["Na", "18b", 0.0296, 0.2639, 0], ["Li", "6a", 0, 0, 0.2603], ["H", "18b", 0.0027, 0.3286, 0.8742], ["H", "18b", 0.0398, 0.4387, 0.459], ["H", "18b", 0.101, 0.3403, 0.4249], ["H", "18b", 0.1484, 0.4562, 0.2394], ["S", "6a", 0, 0, 0.1492], ["S", "6a", 0, 0, 0.3984], ["O", "6a", 0, 0, 0.1975], ["O", "6a", 0, 0, 0.4475], ["O", "18b", 0.0601, 0.188, 0.3817], ["O", "18b", 0.1209, 0.427, 0.208], ["O", "18b", 0.1453, 0.4288, 0.4495], ["O", "18b", 0.186, 0.4872, 0.2986]], "relaxed_in": "r²SCAN0", "starting_structure": "a calculated one from the Open Quantum Materials Database"}, "values": {"bulk_modulus_in_GPa": 35, "shear_modulus_in_GPa": 17, "Young's_modulus_in_GPa": 43}, "notes_on_the_results": {"notes": ["Elastic constants in GPa (atoms relaxed under strains of about 1%, x along a and y in the plane of a and b): C₁₁ = 59.0, C₁₂ = 24.0, C₁₃ = 21.3, C₃₃ = 59.3, C₄₄ = 14.9, C₁₄ = −2.2.", "A polycrystal, by Hill's mean: bulk modulus 34.5 GPa, shear modulus 16.6 GPa, Young's modulus 42.9 GPa, Poisson's ratio 0.29.", "Held at the hybrid's lattice and not its own, and with its atoms relaxed, r²SCAN gives a bulk modulus of 36.2 GPa and a shear modulus of 16.4 GPa."]}, "run_times": {"this_calculation": ["r²SCAN relaxation in a fixed cell for the elastic constants, 5 runs (64 atoms, 36 k-points): from 37 s (6 steps) to 1.9 min (5 steps) on 16 vCPUs, summing to 5.3 min.", "r²SCAN0 relaxation in a fixed cell for the elastic constants, 4 runs (64 atoms, 4 k-points): from 19 s (4 steps) to 35 s (5 steps) on 16 vCPUs, summing to 97 s.", "r²SCAN single point for the elastic constants, 4 runs (64 atoms, 4 k-points): 9 to 10 s each on 4 vCPUs (AMD EPYC), summing to 38 s.", "r²SCAN single point for the elastic constants, 4 runs (64 atoms, 36 k-points): 13 to 24 s each on 16 vCPUs, summing to 73 s.", "Together these used 2.2 vCPU-hours."]}}